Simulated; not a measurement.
{"material": "monolayer WSi₂N₄ on Y(0001)", "family": "contacts to monolayer semiconductors", "design": {"channel": "WSi2N4", "contact": "Y", "face": null}, "system": "monolayer WSi₂N₄ on Y(0001)", "channel": "WSi₂N₄", "contact": "Y", "contact_structure": "hcp", "contact_face": "(0001)", "method": "One unstrained sheet on a slab of the contact, relaxed in r²SCAN+rVV10 by our DFT code, with 0.1 eV of Gaussian smearing, from a structure that the learned potential PET-MAD had chosen and relaxed. The free sheet's HSE06 band edges, with spin–orbit shifts from r²SCAN in VASP, are placed by the electrostatic potential at the sheet's innermost atoms. The values are the cells' weighted mean.", "check_against_measurements": {"summary": "Against published spectra of 18 monolayers on clean conductors (such as those of Bruix et al.), hole barriers were 0.20 eV off (root mean square, and 0.64 at worst), and the change from one channel to another 0.13 eV off, while three monolayer transistors' electron barriers (Xing et al. and Liu et al.) were 0.16 to 0.63 eV under the calculated ones. The change from one contact to another is much less sure: in those spectra it was 0.23 eV off, no better than predicting no change (0.20), and in devices, mostly of thicker flakes that were calculated as one sheet, it was 0.34 eV off against 0.42, a gain that rests on one laboratory's series, with only 5 of 14 large calculated changes measured at half their size or more. One more measured contact gave no result, as its relaxation didn't settle. A later comparison, with one spectrum each of MoSSe, WSSe, PtTe₂, phosphorene, arsenene and PbI₂ (such as that of Sakano et al.), was worse: their hole barriers were 0.38 eV off (0.73 for phosphorene), and a change of channel 0.41 eV, against 0.73 for predicting none. Beyond those, only the dichalcogenides of Mo and W, PtSe₂, InSe and GaSe were compared. The other properties, the metallic compounds and most of the other contacts weren't.", "properties": {"electron barrier": {"bar": "missed, with an error of 0.23 eV in a change of contact in spectra, against 0.20 for predicting no change, though it met the bar in devices and, over all the spectra, for a change of channel", "least_change_taken_as_resolved": "0.45 eV"}, "hole barrier": {"bar": "missed, with an error of 0.23 eV in a change of contact in spectra, against 0.20 for predicting no change, though it met the bar in devices and, over all the spectra, for a change of channel", "least_change_taken_as_resolved": "0.45 eV"}}, "failed": {"a barrier's change between two contacts, against spectra": "an error in a change of 0.23 eV, against a bar of 0.40 and 0.20 for predicting no change, though it beat that against devices"}}, "limits": "This is an ideal, clean and static contact to an undoped sheet, unlike a metal that is evaporated straight onto one. The free sheet's edges are moved rigidly, which leaves out the contact's screening of the gap and the mixing of their states. Barriers read from transistors can be far lower. Only pure Fe, Co and Ni have spin, and no charge density wave is looked for, though a contact's free top layer can relax into one. The sheet can shift one thin slab's work function by up to about 0.3 eV.", "caution": "Some of these results are doubtful; see the notes after them.", "definitions": "The electron barrier is the sheet's conduction edge less the Fermi level, and the hole barrier the Fermi level less its valence edge. The spacing is between the two facing planes of atoms. The work of separation parts the two without letting either relax.", "free_sheet": {"structure": "MoSi₂N₄ type (α₁)", "lattice_A": [2.892, 2.892], "ionisation_energy_eV": 5.548, "electron_affinity_eV": 2.854}, "values": {"electron_barrier_eV": 1.098, "hole_barrier_eV": 1.596, "work_function_of_slab_underside_eV": 3.167, "vacuum_level_change_on_adding_sheet_eV": 0.81, "rigid_work_of_separation_J_per_m2": 2.174, "spacing_between_outer_planes_A": 2.622}, "cells": [{"contact_thickness": "4 planes", "contact_strains": [0.0428, 0.0428], "area_A2": 50.7, "weight": 0.5, "values": {"electron_barrier_eV": 1.113, "hole_barrier_eV": 1.581, "work_function_of_slab_underside_eV": 3.154, "vacuum_level_change_on_adding_sheet_eV": 0.836, "rigid_work_of_separation_J_per_m2": 2.158, "spacing_between_outer_planes_A": 2.624}, "largest_force_eV_per_A": 0.014, "structure_from_learned_potential": {"cell_A": [[-1.446, 7.513, 0.0], [-5.784, -5.009, 0.0], [0.0, 0.0, 31.743]], "symbols": ["W", "N", "Si", "N", "N", "Si", "N", "W", "N", "Si", "N", "N", "Si", "N", "W", "N", "Si", "N", "N", "Si", "N", "W", "N", "Si", "N", "N", "Si", "N", "W", "N", "Si", "N", "N", "Si", "N", "W", "N", "Si", "N", "N", "Si", "N", "W", "N", "Si", "N", "N", "Si", "N", "Y", "Y", "Y", "Y", "Y", "Y", "Y", "Y", "Y", "Y", "Y", "Y", "Y", "Y", "Y", "Y"], "positions_A": [[-7.446, 0.186, 21.25], [-7.449, 1.858, 22.51], [-7.448, 1.856, 24.24], [-6.001, 1.02, 24.743], [-7.453, 1.85, 19.973], [-7.456, 1.84, 18.3], [-6.007, 1.026, 17.696], [-8.896, 2.692, 21.24], [-8.893, 4.36, 22.504], [-8.894, 4.359, 24.236], [-7.448, 3.526, 24.741], [-8.894, 4.358, 19.944], [-8.888, 4.354, 18.256], [-7.446, 3.498, 17.671], [-6.002, 2.693, 21.244], [-6.001, 4.362, 22.505], [-6.002, 4.359, 24.237], [-4.556, 3.525, 24.742], [-6.003, 4.358, 19.95], [-6.004, 4.355, 18.266], [-4.544, 3.541, 17.669], [-7.446, 5.193, 21.239], [-7.446, 6.863, 22.51], [-7.448, 6.863, 24.24], [-6.001, 6.029, 24.742], [-7.439, 6.868, 19.972], [-7.431, 6.872, 18.3], [-6.006, 6.025, 17.669], [-3.107, 2.692, 21.239], [-3.112, 4.36, 22.506], [-3.112, 4.359, 24.238], [-1.665, 3.525, 24.741], [-3.1, 4.36, 19.956], [-3.091, 4.356, 18.275], [-1.633, 3.53, 17.676], [-4.555, 5.196, 21.234], [-4.556, 6.864, 22.505], [-4.556, 6.863, 24.237], [-3.11, 6.029, 24.742], [-4.558, 6.872, 19.947], [-4.56, 6.868, 18.262], [-3.116, 6.024, 17.673], [-5.998, 7.703, 21.244], [-6.0, 9.372, 22.507], [-6.002, 9.369, 24.238], [-4.555, 8.533, 24.74], [-6.001, 9.378, 19.961], [-6.011, 9.386, 18.282], [-4.572, 8.547, 17.653], [-0.681, 3.719, 15.146], [-3.607, 1.27, 15.107], [-0.006, -0.027, 15.141], [-2.906, -2.479, 15.185], [-5.061, -2.922, 12.48], [-2.169, -0.417, 12.48], [-5.784, 0.835, 12.48], [-2.892, 3.339, 12.48], [-0.723, 3.757, 9.657], [-3.615, 1.252, 9.657], [0.0, 0.0, 9.657], [-2.892, -2.504, 9.657], [-5.061, -2.922, 7.0], [-2.169, -0.417, 7.0], [-5.784, 0.835, 7.0], [-2.892, 3.339, 7.0]]}, "structure_after_dft": {"cell_A": [[-1.446, 7.513, 0.0], [-5.784, -5.009, 0.0], [0.0, 0.0, 31.743]], "symbols": ["W", "N", "Si", "N", "N", "Si", "N", "W", "N", "Si", "N", "N", "Si", "N", "W", "N", "Si", "N", "N", "Si", "N", "W", "N", "Si", "N", "N", "Si", "N", "W", "N", "Si", "N", "N", "Si", "N", "W", "N", "Si", "N", "N", "Si", "N", "W", "N", "Si", "N", "N", "Si", "N", "Y", "Y", "Y", "Y", "Y", "Y", "Y", "Y", "Y", "Y", "Y", "Y", "Y", "Y", "Y", "Y"], "positions_A": [[-7.248, 0.009, 21.363], [-7.246, 1.683, 22.61], [-7.247, 1.68, 24.345], [-5.801, 0.845, 24.839], [-7.258, 1.687, 20.111], [-7.258, 1.678, 18.417], [-5.801, 0.845, 17.887], [-8.695, 2.544, 21.361], [-8.693, 4.184, 22.643], [-8.693, 4.184, 24.372], [-7.242, 3.348, 24.848], [-8.693, 4.184, 20.158], [-8.692, 4.184, 17.197], [-7.203, 3.282, 17.746], [-5.801, 2.516, 21.362], [-5.8, 4.182, 22.605], [-5.801, 4.184, 24.341], [-4.354, 3.35, 24.834], [-5.816, 4.176, 20.091], [-5.834, 4.168, 18.391], [-4.347, 3.364, 17.826], [-7.272, 5.002, 21.361], [-7.25, 6.688, 22.61], [-7.248, 6.689, 24.345], [-5.801, 5.852, 24.834], [-7.248, 6.676, 20.11], [-7.239, 6.68, 18.416], [-5.792, 5.84, 17.826], [-2.882, 2.501, 21.361], [-2.908, 4.186, 22.606], [-2.909, 4.185, 24.341], [-1.464, 3.354, 24.848], [-2.895, 4.175, 20.092], [-2.878, 4.163, 18.392], [-1.427, 3.419, 17.746], [-4.355, 5.019, 21.35], [-4.357, 6.689, 22.605], [-4.356, 6.688, 24.341], [-2.91, 5.854, 24.834], [-4.354, 6.705, 20.091], [-4.352, 6.725, 18.391], [-2.925, 5.852, 17.826], [-5.8, 7.523, 21.362], [-5.799, 9.19, 22.61], [-5.801, 9.192, 24.345], [-4.359, 8.355, 24.848], [-5.789, 9.198, 20.109], [-5.796, 9.204, 18.415], [-4.434, 8.353, 17.744], [-0.789, 3.658, 15.135], [-3.504, 1.249, 15.132], [-0.057, 0.104, 15.144], [-2.896, -2.503, 15.296], [-5.061, -2.922, 12.436], [-2.169, -0.417, 12.436], [-5.784, 0.835, 12.436], [-2.892, 3.339, 12.436], [-0.723, 3.757, 9.631], [-3.615, 1.252, 9.631], [0.0, 0.0, 9.631], [-2.892, -2.504, 9.631], [-5.061, -2.922, 6.934], [-2.169, -0.417, 6.934], [-5.784, 0.835, 6.934], [-2.892, 3.339, 6.934]]}}, {"contact_thickness": "5 planes", "contact_strains": [0.0428, 0.0428], "area_A2": 50.7, "weight": 0.5, "values": {"electron_barrier_eV": 1.083, "hole_barrier_eV": 1.611, "work_function_of_slab_underside_eV": 3.181, "vacuum_level_change_on_adding_sheet_eV": 0.785, "rigid_work_of_separation_J_per_m2": 2.19, "spacing_between_outer_planes_A": 2.621}, "largest_force_eV_per_A": 0.022, "structure_from_learned_potential": {"cell_A": [[-1.446, 7.513, 0.0], [-5.784, -5.009, 0.0], [0.0, 0.0, 34.51]], "symbols": ["W", "N", "Si", "N", "N", "Si", "N", "W", "N", "Si", "N", "N", "Si", "N", "W", "N", "Si", "N", "N", "Si", "N", "W", "N", "Si", "N", "N", "Si", "N", "W", "N", "Si", "N", "N", "Si", "N", "W", "N", "Si", "N", "N", "Si", "N", "W", "N", "Si", "N", "N", "Si", "N", "Y", "Y", "Y", "Y", "Y", "Y", "Y", "Y", "Y", "Y", "Y", "Y", "Y", "Y", "Y", "Y", "Y", "Y", "Y", "Y"], "positions_A": [[-11.51, 0.026, 24.005], [-11.508, 1.694, 25.27], [-11.508, 1.692, 27.002], [-10.062, 0.859, 27.507], [-11.508, 1.695, 22.709], [-11.508, 1.692, 21.021], [-10.067, 0.83, 20.434], [-12.95, 2.531, 24.006], [-12.955, 4.199, 25.271], [-12.955, 4.196, 27.003], [-11.509, 3.362, 27.507], [-12.946, 4.198, 22.715], [-12.942, 4.197, 21.031], [-11.481, 3.372, 20.43], [-10.061, 2.526, 24.005], [-10.061, 4.196, 25.275], [-10.062, 4.196, 27.006], [-8.616, 3.362, 27.509], [-10.052, 4.197, 22.734], [-10.042, 4.199, 21.06], [-8.611, 3.352, 20.434], [-11.507, 5.031, 24.012], [-11.51, 6.703, 25.275], [-11.509, 6.701, 27.006], [-10.062, 5.867, 27.51], [-11.511, 6.696, 22.736], [-11.512, 6.684, 21.062], [-10.06, 5.867, 20.464], [-7.169, 2.529, 23.999], [-7.17, 4.197, 25.271], [-7.17, 4.196, 27.003], [-5.725, 3.362, 27.509], [-7.172, 4.204, 22.715], [-7.173, 4.207, 21.031], [-5.731, 3.364, 20.435], [-8.613, 5.034, 24.012], [-8.614, 6.704, 25.276], [-8.616, 6.701, 27.006], [-7.169, 5.866, 27.507], [-8.618, 6.711, 22.736], [-8.626, 6.716, 21.063], [-7.192, 5.884, 20.433], [-10.063, 7.539, 24.013], [-10.061, 9.208, 25.271], [-10.062, 9.206, 27.004], [-8.616, 8.372, 27.509], [-10.066, 9.202, 22.717], [-10.068, 9.196, 21.033], [-8.611, 8.379, 20.436], [-0.721, 3.791, 17.898], [-3.577, 1.236, 17.892], [0.016, -0.0, 17.952], [-2.922, -2.526, 17.896], [-5.061, -2.922, 15.246], [-2.169, -0.417, 15.246], [-5.784, 0.835, 15.246], [-2.892, 3.339, 15.246], [-0.723, 3.757, 12.435], [-3.615, 1.252, 12.435], [0.0, 0.0, 12.435], [-2.892, -2.504, 12.435], [-5.061, -2.922, 9.656], [-2.169, -0.417, 9.656], [-5.784, 0.835, 9.656], [-2.892, 3.339, 9.656], [-0.723, 3.757, 7.0], [-3.615, 1.252, 7.0], [0.0, 0.0, 7.0], [-2.892, -2.504, 7.0]]}, "structure_after_dft": {"cell_A": [[-1.446, 7.513, 0.0], [-5.784, -5.009, 0.0], [0.0, 0.0, 34.51]], "symbols": ["W", "N", "Si", "N", "N", "Si", "N", "W", "N", "Si", "N", "N", "Si", "N", "W", "N", "Si", "N", "N", "Si", "N", "W", "N", "Si", "N", "N", "Si", "N", "W", "N", "Si", "N", "N", "Si", "N", "W", "N", "Si", "N", "N", "Si", "N", "W", "N", "Si", "N", "N", "Si", "N", "Y", "Y", "Y", "Y", "Y", "Y", "Y", "Y", "Y", "Y", "Y", "Y", "Y", "Y", "Y", "Y", "Y", "Y", "Y", "Y"], "positions_A": [[-11.55, 0.027, 24.08], [-11.548, 1.666, 25.361], [-11.548, 1.666, 27.09], [-10.098, 0.83, 27.566], [-11.548, 1.666, 22.876], [-11.549, 1.667, 19.918], [-10.06, 0.767, 20.466], [-12.967, 2.488, 24.08], [-12.993, 4.173, 25.324], [-12.994, 4.172, 27.059], [-11.549, 3.341, 27.566], [-12.98, 4.162, 22.81], [-12.964, 4.151, 21.11], [-11.514, 3.407, 20.465], [-10.127, 2.484, 24.08], [-10.106, 4.17, 25.329], [-10.103, 4.171, 27.063], [-8.656, 3.335, 27.553], [-10.103, 4.158, 22.828], [-10.095, 4.162, 21.134], [-8.647, 3.322, 20.544], [-11.55, 5.005, 24.081], [-11.547, 6.678, 25.329], [-11.548, 6.676, 27.063], [-10.102, 5.84, 27.557], [-11.558, 6.682, 22.828], [-11.559, 6.674, 21.134], [-10.101, 5.841, 20.604], [-7.21, 2.501, 24.069], [-7.213, 4.171, 25.324], [-7.211, 4.171, 27.059], [-5.765, 3.337, 27.553], [-7.21, 4.187, 22.81], [-7.208, 4.208, 21.111], [-5.781, 3.336, 20.544], [-8.655, 5.005, 24.081], [-8.654, 6.673, 25.329], [-8.656, 6.675, 27.063], [-7.214, 5.837, 27.567], [-8.645, 6.681, 22.829], [-8.652, 6.686, 21.136], [-7.288, 5.837, 20.468], [-10.102, 7.512, 24.081], [-10.102, 9.178, 25.324], [-10.102, 9.179, 27.059], [-8.655, 8.345, 27.553], [-10.117, 9.172, 22.81], [-10.136, 9.164, 21.111], [-8.649, 8.36, 20.544], [-0.609, 3.756, 17.865], [-3.666, 1.155, 17.855], [0.003, -0.002, 18.019], [-2.945, -2.409, 17.853], [-5.061, -2.922, 15.179], [-2.169, -0.417, 15.179], [-5.784, 0.835, 15.179], [-2.892, 3.339, 15.179], [-0.723, 3.757, 12.384], [-3.615, 1.252, 12.384], [0.0, 0.0, 12.384], [-2.892, -2.504, 12.384], [-5.061, -2.922, 9.603], [-2.169, -0.417, 9.603], [-5.784, 0.835, 9.603], [-2.892, 3.339, 9.603], [-0.723, 3.757, 6.921], [-3.615, 1.252, 6.921], [0.0, 0.0, 6.921], [-2.892, -2.504, 6.921]]}}], "notes_on_the_results": {"notes": ["a bond in the sheet has changed by over 10%, so the barriers only say where the free sheet's edges would lie"]}, "run_times": ["starting structure from the learned potential PET-MAD, 2 runs (65 to 69 atoms): 45 to 48 s each on 16 vCPUs (AMD EPYC).", "r²SCAN+rVV10 relaxation in our DFT code, 3 runs (65 to 69 atoms): 257 to 2,517 s each on 16 vCPUs (AMD EPYC, Intel Xeon).", "r²SCAN+rVV10 single point in our DFT code (65 atoms): 174 s on 16 vCPUs (AMD EPYC).", "r²SCAN+rVV10 single points on the whole and its two parts in our DFT code, 2 runs (65 to 69 atoms): 151 to 194 s each on 16 vCPUs (AMD EPYC).", "r²SCAN+rVV10 single point in our DFT code (69 atoms): 96 s on 60 vCPUs (AMD EPYC)."]}